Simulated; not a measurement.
{"formula": "BaLu2O4", "space_group": "Fd-3m", "property": "lattice thermal conductivity", "of": {"temperature_K": 600}, "method": {"name": "the phonons' Boltzmann equation with three-phonon, four-phonon and isotope scattering, and wave-like tunnelling between branches, on forces from r²SCAN", "program": "The DFT code, phono3py 4.13 and FourPhonon 1.3, with our own scripts for the force constants", "known_error": "In our test of r²SCAN near 300 K on 7 crystals with such strongly damped phonons, it was typically a factor of 1.4 from the measured value, and mostly too low."}, "notes": ["The crystal is taken as perfectly ordered, and any mixing of its elements on one kind of site, as in a solid solution, would usually lower the conductivity, and greatly if their masses differ widely.", "The conductivity is a mean over directions, for the perfect lattice as it is at 0 K, whether or not that survives to this temperature.", "The force constants were fitted to the forces in 44 randomly displaced supercells, with Born charges found by perturbation theory with r²SCAN.", "The strongest bonds set the cubic forces' share, which says little of a loosely held atom.", "The carriers' medians are weighted by the heat that each mode carries, and that of the free path needn't be the product of the other two. These medians follow whichever modes still carry the heat, so more scattering can raise them.", "Branches are counted from the lowest at each wavevector.", "The phonons' mesh has 729 wavevectors, and a listed mode's share of the heat is that of all its equivalent wavevectors together. The modes nearest Γ also stand for the longer waves that the mesh misses, so their shares, and those of the lowest frequencies, depend on the mesh.", "Tunnelling between branches is in the conductivity, and is left out of the shares of the heat and of the medians.", "Wavevectors q are in the reciprocal axes of the conventional cell.", "The remaining notes are on the crystal's structure and ground state.", "The gap in r²SCAN is typically 20 to 30% too narrow, by our tests."], "caution": "Some of these results are doubtful; see the notes after them.", "structure": {"origin_choice": 2, "cell": {"a": 9.787}, "sites": [["Ba", "8a", 0.125, 0.125, 0.125], ["Lu", "16d", 0.5, 0.5, 0.5], ["O", "32e", 0.2714, 0.2714, 0.2714]], "relaxed_in": "r²SCAN", "starting_structure": "a calculated one from the Open Quantum Materials Database"}, "values": {"conductivity_W_per_m_K": 3.8, "isotopically_pure_conductivity_W_per_m_K": 3.8, "conductivity_in_100_nm_grains_W_per_m_K": 2.7, "frequency_below_which_heat_is_carried_in_100_nm_grains_cm-1": {"50%": 52, "90%": 141}, "percent_of_heat_by_the_lowest_three_branches_in_100_nm_grains": 73, "lattice_thermal_diffusivity_mm2_per_s": 1.6, "isochoric_heat_capacity_MJ_per_m3_K": 2.36, "heat_carriers": {"median_free_path_nm": 39, "median_speed_km_per_s": 2.3, "median_lifetime_ps": 13, "percent_of_heat_capacity_that_carries_half_the_heat": 0.76}, "frequency_below_which_heat_is_carried_cm-1": {"50%": 42, "90%": 119}, "percent_of_heat_by_frequency_cm-1": {"0 to 20": 14, "20 to 40": 33, "40 to 60": 27, "60 to 80": 9, "80 to 100": 4, "100 to 120": 4, "120 to 140": 3, "140 to 160": 1, "160 to 180": 1, "over 180": 5}, "percent_of_heat_by_branch": {"1": 25, "2": 30, "3": 27, "4": 1, "5": 2, "6": 1, "7 to 42": 13}, "modes_that_carry_the_most_heat": [{"branch": 3, "at": "q = (1/9, 1/9, 1/9)", "equivalent_wavevectors": 8, "frequency_cm-1": 32, "speed_km_per_s": 4.8, "lifetime_ps": 35, "percent_of_heat": 8.7}, {"branch": 3, "at": "q = (1/3, 1/9, 1/9)", "equivalent_wavevectors": 24, "frequency_cm-1": 57, "speed_km_per_s": 4.2, "lifetime_ps": 13, "percent_of_heat": 5.0}, {"branch": 3, "at": "q = (2/9, 0, 0)", "equivalent_wavevectors": 6, "frequency_cm-1": 33, "speed_km_per_s": 4.4, "lifetime_ps": 34, "percent_of_heat": 4.8}, {"branch": 3, "at": "q = (2/9, 2/9, 0)", "equivalent_wavevectors": 12, "frequency_cm-1": 50, "speed_km_per_s": 4.2, "lifetime_ps": 17, "percent_of_heat": 3.8}, {"branch": 1, "at": "q = (1/9, 1/9, 1/9)", "equivalent_wavevectors": 8, "frequency_cm-1": 13, "speed_km_per_s": 1.9, "lifetime_ps": 98, "percent_of_heat": 3.7}, {"branch": 2, "at": "q = (1/9, 1/9, 1/9)", "equivalent_wavevectors": 8, "frequency_cm-1": 13, "speed_km_per_s": 1.9, "lifetime_ps": 98, "percent_of_heat": 3.7}, {"branch": 1, "at": "q = (1/3, 1/9, 1/9)", "equivalent_wavevectors": 24, "frequency_cm-1": 27, "speed_km_per_s": 2.5, "lifetime_ps": 23, "percent_of_heat": 3.4}, {"branch": 2, "at": "q = (1/3, 1/9, 1/9)", "equivalent_wavevectors": 24, "frequency_cm-1": 29, "speed_km_per_s": 2.2, "lifetime_ps": 25, "percent_of_heat": 2.8}], "heat_capacity_weighted_anharmonic_linewidth_percent_of_frequency": 6.2, "cubic_forces_at_classical_thermal_displacements_percent_of_harmonic": 22, "four_phonon_percent_of_heat_carrying_phonons_scattering": 6, "tunnelling_percent_of_conductivity": 14}, "ground_state": {"method": "r²SCAN", "program": "dft", "energy_above_hull_meV_per_atom": 45, "magnetic_order": "none"}, "notes_on_the_results": {"notes": ["The conductivity would be 6% higher without four-phonon scattering, and 1% lower in the relaxation-time approximation.", "Our own correction for the longest sound waves, which phono3py's mesh samples poorly, gives 12% of the conductivity.", "The grains' walls are taken to scatter every phonon. The conductivity in grains includes 0.50 W/(m K) of tunnelling, which was calculated again with the walls' scattering added to the modes' widths.", "Tunnelling isn't calculated again for the mean values without four-phonon scattering and with one isotope of each element, but is held at 0.52 W/(m K).", "By the fitted force constants, the lowest optical mode at Γ is 85 cm⁻¹, with 96% of its kinetic energy on Lu; and the lowest mode of the waves that double the cell, at L, is 43 cm⁻¹, moving the atoms mostly across the wavevector, with 68% of its kinetic energy on Lu, 19% on Ba and 12% on O. A mode can be low because its atoms are heavy, so these shares needn't show which atom is held most loosely.", "At 600 K its phonons are strongly damped. Heat then also shifts their frequencies, which is left out, and can change the value by a third or more.", "A separate calculation of its harmonic spectrum, by frozen waves, found no imaginary mode at its own wavevectors.", "The remaining notes are on the crystal's structure and ground state.", "Another structure of this formula, one from the Materials Project in space group Pnma, lies 45 meV per atom below the crystal."]}, "run_times": {"this_property": ["Drawing of randomly displaced supercells: 1 s on 4 vCPUs (AMD EPYC).", "r²SCAN single point, 36 runs: from 15 s (56 atoms, 2 k-points) to 33 s (56 atoms, 4 k-points) on 4 vCPUs (AMD EPYC), summing to 14 min.", "r²SCAN single point, 12 runs (70 atoms): from 12 s to 29 s (both of those: 4 k-points) on 16 vCPUs (AMD EPYC), summing to 3.5 min.", "r²SCAN DFPT permittivity and Born charges with their ground state (14 atoms, 4×4×4 k-mesh, further k-points of its own for the field's response): 8 s on 16 vCPUs (AMD EPYC).", "phono3py and FourPhonon, phonon Boltzmann transport with three-phonon scattering and randomly sampled four-phonon processes, after a fit of force constants to given forces (14 atoms, 729 three-phonon q-points): 1.8 min on 16 vCPUs (AMD EPYC).", "Together these used 2.4 vCPU-hours."]}}